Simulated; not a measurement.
{"formula": "Dy2NiMnO6", "space_group": "P2_1/c", "property": "magnetic ground state among collinear orders", "method": {"name": "r²SCAN+U (U = 2.4 eV on Ni and 1.7 eV on Mn)", "program": "our DFT code", "known_error": "On oxides and halides with a U in our tests, it told rightly whether a magnet has a net moment or is an antiferromagnet in 158 of 184, missed measured ordered moments by 0.3 μB on average, and gave an order to 10 of 11 that really have none. Its competing phases and elements may have used one too. Put on one zero, their energies agreed within 0.13 meV per atom in nine of ten, but about one magnetic run in fifty ended in another state."}, "notes": ["The moments are spins alone, and a site's is that within a sphere whose radius is about 0.4 of its atom's shortest bond.", "A label such as O1 counts that element's sites, in the structure's order.", "Dy is calculated as trivalent, with its 4f electrons held in the core, so their moment and levels are left out. Its PAW file is pslibrary's, regenerated with an added f projector that was set by agreement with VASP.", "In our tests on oxides, the gap in r²SCAN with a U missed measured ones by 0.5 eV on average, and was about as often too wide as too narrow."], "caution": "Some of these results are doubtful; see the notes after them.", "structure": {"cell": {"a": 5.211, "b": 5.541, "c": 9.083, "beta": 124.54}, "sites": [["Dy", "4e", 0.2296, 0.0717, 0.749], ["Ni", "2a", 0, 0, 0], ["Mn", "2d", 0.5, 0, 0.5], ["O", "4e", 0.1512, 0.1872, 0.4487], ["O", "4e", 0.2614, 0.7082, 0.444], ["O", "4e", 0.364, 0.0342, 0.2581]], "relaxed_in": "r²SCAN+U (U = 2.4 eV on Ni and 1.7 eV on Mn)", "starting_structure": "a calculated one from the Open Quantum Materials Database"}, "values": {"magnetic_order_without_4f_moments": "ferromagnetic", "kind_of_order_is_decided_in_this_method": true, "net_moment_without_4f_moments_μB_per_formula_unit": 5.0, "magnetisation_without_4f_moments_T": 0.54, "site_moments_without_4f_moments_μB": {"Ni": 1.65, "Mn": 2.7, "O1": 0.03, "O2": 0.03, "O3": 0.03}, "list_of_orders": [{"order": "parallel spins", "energy_meV_per_magnetic_atom": 0}, {"order": "spins opposed in half of the Mn–Ni pairs at 3.74 Å, none at 3.80 Å and none of the Ni–Ni pairs at 5.21 Å", "energy_meV_per_magnetic_atom": 6.4}, {"order": "spins opposed in none of the Mn–Ni pairs at 3.74 Å, half at 3.80 Å and none of the Ni–Ni pairs at 5.21 Å", "energy_meV_per_magnetic_atom": 13.8}, {"order": "Mn opposed to Ni (spins opposed in all of the Mn–Ni pairs at 3.74 Å, all at 3.80 Å and none of the Ni–Ni pairs at 5.21 Å)", "energy_meV_per_magnetic_atom": 45}]}, "ground_state": {"method": "r²SCAN+U", "program": "our DFT code", "energy_above_hull_meV_per_atom": 0}, "notes_on_the_results": {"notes": ["By their coarse meshes of k-points, the list's energies can be several meV off.", "The pairs that O bridges at over 140° are Mn–O–Ni at 3.74 Å (145°) and 3.80 Å (146 to 147°).", "This is the lowest state found from 19 collinear starts. The list's distances and energies, per Ni or Mn atom, are from rougher runs with fewer k-points, on the structure relaxed from parallel spins. With the two compared states relaxed and with the full k-points, the best other state of short period (spins opposed in all of the Mn–Ni pairs at 3.74 Å, none at 3.80 Å and none of Ni–Ni at 5.21 Å) lies 13.0 meV per Ni or Mn atom higher. An order that turns over less often, as with two layers up and two down, lies closer to parallel spins, at +5.5 meV per Ni or Mn atom with the full k-points, but isn't counted as the best other state. The list leaves out further states, from +13.9 up."]}}